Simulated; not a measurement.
{"material": "amorphous Al₀.₇P₀.₃O₁.₃₁N₀.₃₃ on GaN", "family": "amorphous insulators on GaN and silicon carbide", "design": {"channel": "GaN", "host": "Al", "guest": "P", "share": 0.3, "nitrogen": 0.2}, "what": "one periodic stack of amorphous Al₀.₇P₀.₃O₁.₃₁N₀.₃₃ and GaN(0001), with two interfaces", "formula": "Al35Ga120H18N138O72P15", "method": "Quenched from the melt with the learned potential PET-MAD, and partly relaxed in r²SCAN with the channel's inner planes held. The barriers use this stack's line-up, HSE06 edges for the channel, and dielectric-dependent PBE0 edges for the vibrating glass. The channel is two mirrored halves, whose backs are capped with hydrogen and face each other across a gap.", "check_against_measurements": {"summary": "Barriers for holes were compared with 18 photoemission values from three groups, mostly of simple oxides on GaN. A change of insulator within one group's values was 0.63 eV off, against 1.03 eV for predicting no change, but among the metal oxides alone it was hardly better than predicting no change. Barriers for electrons failed the same check (1.6 eV off, no better than no change), and oxynitrides, the interface's own dipole and the other properties are unchecked.", "properties": {"barrier for holes": {"bar": "missed, with an error in a change of 0.63 eV, where 0.5 was allowed and predicting no change gives 1.03", "least_change_taken_as_resolved": "0.65 eV"}}, "failed": {"barrier for electrons": "an error in a change of 1.63 eV, against a bar of 0.50 and 1.60 for predicting no change"}}, "known_limit": "Against 12 measured cases on GaN and SiC, ten of this method's conduction edges were within about 0.8 eV, as often high as low. MgO's was about 3 eV too low, and that of an oxide of Al and Ti 1.5 eV too high. So a change in the barrier for electrons between insulators was no better than predicting none.", "caveats": ["By our own rule, a cell is partly crystallised if its cations' strongest Bragg peak is over half a perfect crystal's. Glassy ones have 0.15 to 0.4 of it, and some lie between.", "The hybrid's gaps of these glasses can miss those of real films by about 2 eV either way. Silica's is 9.9 eV against a measured 8.9 (Afanas'ev and Stesmans, 2000), and MgO's barriers on GaN are 2.3 eV for holes and 0.1 for electrons, against a measured 1.2 and 2.8 (Supardan and colleagues, 2019)."], "against_photoemission": "This very pair wasn't compared. In the check's Al₂O₃ on GaN, the insulator's conduction edge over the channel's valence edge is 0.13 eV above the median of 3 series of measurements (whose values span 0.8 eV), and the barrier for holes is within 0.1 eV of the median of 2 series of measurements (whose values span 0.8 eV). Nitrogen moves the valence edge, and this design may miss by another amount.", "quench_ps": 13.8, "partly_crystallised": false, "strongest_bragg_peak_of_the_cations": 0.206, "barriers_ev": {"electrons": 2.474, "holes": 1.184}, "r2scan_gap_at_one_k_point_ev": 1.377, "largest_force_left_ev_angstrom": 0.08, "structure_from_learned_potential": {"lattice_angstrom": [[9.567, 5.524, 0.0], [-9.567, 5.524, 0.0], [0.0, 0.0, 47.678]], "sites_fractional": [["Ga", 0.0036, 0.5106, 0.5865], ["Ga", 0.1715, 0.8637, 0.5941], ["Ga", 0.9941, 0.0051, 0.5876], ["Ga", 0.1659, 0.3348, 0.5912], ["Ga", 0.3337, 0.6731, 0.5874], ["Ga", 0.3278, 0.1694, 0.5887], ["Ga", 0.4961, 0.5002, 0.5902], ["Ga", 0.67, 0.8344, 0.5904], ["Ga", 0.503, 0.0031, 0.5853], ["Ga", 0.6602, 0.334, 0.5869], ["Ga", 0.8327, 0.6697, 0.5857], ["Ga", 0.8329, 0.1757, 0.5859], ["N", 0.1687, 0.6804, 0.5768], ["N", 0.3387, 0.0037, 0.574], ["N", 0.1587, 0.1687, 0.5737], ["N", 0.3302, 0.504, 0.5763], ["N", 0.5051, 0.8351, 0.5755], ["N", 0.4971, 0.3364, 0.5749], ["N", 0.6639, 0.6687, 0.5745], ["N", 0.826, 0.0045, 0.5753], ["N", 0.6676, 0.1727, 0.5731], ["N", 0.8317, 0.5002, 0.5752], ["N", 0.9998, 0.8393, 0.5758], ["N", 0.9998, 0.3416, 0.5748], ["Ga", 0.1676, 0.6699, 0.5349], ["Ga", 0.3327, 0.9997, 0.5339], ["Ga", 0.1658, 0.1674, 0.534], ["Ga", 0.3326, 0.4995, 0.5349], ["Ga", 0.5014, 0.8332, 0.5341], ["Ga", 0.4987, 0.3335, 0.5341], ["Ga", 0.6652, 0.6667, 0.534], ["Ga", 0.8321, 0.9997, 0.5339], ["Ga", 0.6667, 0.1675, 0.5328], ["Ga", 0.833, 0.4994, 0.5336], ["Ga", 0.0019, 0.835, 0.5345], ["Ga", 0.0012, 0.3345, 0.5338], ["N", 0.0, 0.5, 0.5206], ["N", 0.1667, 0.8333, 0.5206], ["N", 0.0, 0.0, 0.5206], ["N", 0.1667, 0.3333, 0.5206], ["N", 0.3333, 0.6667, 0.5206], ["N", 0.3333, 0.1667, 0.5206], ["N", 0.5, 0.5, 0.5206], ["N", 0.6667, 0.8333, 0.5206], ["N", 0.5, 0.0, 0.5206], ["N", 0.6667, 0.3333, 0.5206], ["N", 0.8333, 0.6667, 0.5206], ["N", 0.8333, 0.1667, 0.5206], ["Ga", 0.0, 0.5, 0.4795], ["Ga", 0.1667, 0.8333, 0.4795], ["Ga", 0.0, 0.0, 0.4795], ["Ga", 0.1667, 0.3333, 0.4795], ["Ga", 0.3333, 0.6667, 0.4795], ["Ga", 0.3333, 0.1667, 0.4795], ["Ga", 0.5, 0.5, 0.4795], ["Ga", 0.6667, 0.8333, 0.4795], ["Ga", 0.5, 0.0, 0.4795], ["Ga", 0.6667, 0.3333, 0.4795], ["Ga", 0.8333, 0.6667, 0.4795], ["Ga", 0.8333, 0.1667, 0.4795], ["N", 0.1667, 0.6667, 0.4661], ["N", 0.3333, 1.0, 0.4661], ["N", 0.1667, 0.1667, 0.4661], ["N", 0.3333, 0.5, 0.4661], ["N", 0.5, 0.8333, 0.4661], ["N", 0.5, 0.3333, 0.4661], ["N", 0.6667, 0.6667, 0.4661], ["N", 0.8333, 1.0, 0.4661], ["N", 0.6667, 0.1667, 0.4661], ["N", 0.8333, 0.5, 0.4661], ["N", 0.0, 0.8333, 0.4661], ["N", 1.0, 0.3333, 0.4661], ["Ga", 0.1667, 0.6667, 0.4251], ["Ga", 0.3333, 1.0, 0.4251], ["Ga", 0.1667, 0.1667, 0.4251], ["Ga", 0.3333, 0.5, 0.4251], ["Ga", 0.5, 0.8333, 0.4251], ["Ga", 0.5, 0.3333, 0.4251], ["Ga", 0.6667, 0.6667, 0.4251], ["Ga", 0.8333, 1.0, 0.4251], ["Ga", 0.6667, 0.1667, 0.4251], ["Ga", 0.8333, 0.5, 0.4251], ["Ga", 0.0, 0.8333, 0.4251], ["Ga", 1.0, 0.3333, 0.4251], ["N", 0.0, 0.5, 0.4116], ["N", 0.1667, 0.8333, 0.4116], ["N", 0.0, 0.0, 0.4116], ["N", 0.1667, 0.3333, 0.4116], ["N", 0.3333, 0.6667, 0.4116], ["N", 0.3333, 0.1667, 0.4116], ["N", 0.5, 0.5, 0.4116], ["N", 0.6667, 0.8333, 0.4116], ["N", 0.5, 0.0, 0.4116], ["N", 0.6667, 0.3333, 0.4116], ["N", 0.8333, 0.6667, 0.4116], ["N", 0.8333, 0.1667, 0.4116], ["Ga", 0.0, 0.5, 0.3706], ["Ga", 0.1667, 0.8333, 0.3706], ["Ga", 0.0, 0.0, 0.3706], ["Ga", 0.1667, 0.3333, 0.3706], ["Ga", 0.3333, 0.6667, 0.3706], ["Ga", 0.3333, 0.1667, 0.3706], ["Ga", 0.5, 0.5, 0.3706], ["Ga", 0.6667, 0.8333, 0.3706], ["Ga", 0.5, 0.0, 0.3706], ["Ga", 0.6667, 0.3333, 0.3706], ["Ga", 0.8333, 0.6667, 0.3706], ["Ga", 0.8333, 0.1667, 0.3706], ["N", 0.1667, 0.6667, 0.3572], ["N", 0.3333, 1.0, 0.3572], ["N", 0.1667, 0.1667, 0.3572], ["N", 0.3333, 0.5, 0.3572], ["N", 0.5, 0.8333, 0.3572], ["N", 0.5, 0.3333, 0.3572], ["N", 0.6667, 0.6667, 0.3572], ["N", 0.8333, 1.0, 0.3572], ["N", 0.6667, 0.1667, 0.3572], ["N", 0.8333, 0.5, 0.3572], ["N", 0.0, 0.8333, 0.3572], ["N", 1.0, 0.3333, 0.3572], ["H", 0.3333, 1.0, 0.3358], ["H", 0.1667, 0.1667, 0.3358], ["H", 0.3333, 0.5, 0.3358], ["H", 0.5, 0.8333, 0.3358], ["H", 0.6667, 0.6667, 0.3358], ["H", 0.6667, 0.1667, 0.3358], ["H", 0.8333, 0.5, 0.3358], ["H", 0.0, 0.8333, 0.3358], ["H", 1.0, 0.3333, 0.3358], ["Ga", 0.0005, 0.5022, 0.0018], ["Ga", 0.1716, 0.8372, 0.001], ["Ga", 0.0071, 0.0047, 0.9986], ["Ga", 0.1785, 0.336, 0.9988], ["Ga", 0.3313, 0.672, 0.9982], ["Ga", 0.3377, 0.1635, 0.9976], ["Ga", 0.5006, 0.501, 0.0068], ["Ga", 0.6733, 0.8371, 0.9998], ["Ga", 0.5084, 0.9985, 0.9969], ["Ga", 0.6676, 0.3338, 0.0004], ["Ga", 0.8438, 0.6693, 0.0028], ["Ga", 0.8441, 0.1744, 0.9983], ["N", 0.1656, 0.6681, 0.0147], ["N", 0.3441, 0.003, 0.013], ["N", 0.1769, 0.1707, 0.013], ["N", 0.3369, 0.5076, 0.0136], ["N", 0.5038, 0.8314, 0.0126], ["N", 0.4987, 0.332, 0.0132], ["N", 0.6708, 0.6675, 0.0133], ["N", 0.8382, 0.0054, 0.0129], ["N", 0.6737, 0.1695, 0.012], ["N", 0.8314, 0.4978, 0.0152], ["N", 0.0054, 0.8386, 0.0145], ["N", 0.0116, 0.3377, 0.0126], ["Ga", 0.1666, 0.6672, 0.0548], ["Ga", 0.3354, 0.0006, 0.0538], ["Ga", 0.1682, 0.167, 0.0538], ["Ga", 0.3315, 0.5012, 0.0549], ["Ga", 0.5001, 0.8332, 0.0536], ["Ga", 0.4991, 0.3308, 0.055], ["Ga", 0.6685, 0.6686, 0.0552], ["Ga", 0.8348, 0.0014, 0.0539], ["Ga", 0.6676, 0.166, 0.0535], ["Ga", 0.833, 0.4993, 0.0554], ["Ga", 0.0018, 0.8352, 0.0548], ["Ga", 0.0014, 0.3333, 0.054], ["N", 0.0, 0.5, 0.0679], ["N", 0.1667, 0.8333, 0.0679], ["N", 0.0, 0.0, 0.0679], ["N", 0.1667, 0.3333, 0.0679], ["N", 0.3333, 0.6667, 0.0679], ["N", 0.3333, 0.1667, 0.0679], ["N", 0.5, 0.5, 0.0679], ["N", 0.6667, 0.8333, 0.0679], ["N", 0.5, 0.0, 0.0679], ["N", 0.6667, 0.3333, 0.0679], ["N", 0.8333, 0.6667, 0.0679], ["N", 0.8333, 0.1667, 0.0679], ["Ga", 0.0, 0.5, 0.1089], ["Ga", 0.1667, 0.8333, 0.1089], ["Ga", 0.0, 0.0, 0.1089], ["Ga", 0.1667, 0.3333, 0.1089], ["Ga", 0.3333, 0.6667, 0.1089], ["Ga", 0.3333, 0.1667, 0.1089], ["Ga", 0.5, 0.5, 0.1089], ["Ga", 0.6667, 0.8333, 0.1089], ["Ga", 0.5, 0.0, 0.1089], ["Ga", 0.6667, 0.3333, 0.1089], ["Ga", 0.8333, 0.6667, 0.1089], ["Ga", 0.8333, 0.1667, 0.1089], ["N", 0.1667, 0.6667, 0.1224], ["N", 0.3333, 1.0, 0.1224], ["N", 0.1667, 0.1667, 0.1224], ["N", 0.3333, 0.5, 0.1224], ["N", 0.5, 0.8333, 0.1224], ["N", 0.5, 0.3333, 0.1224], ["N", 0.6667, 0.6667, 0.1224], ["N", 0.8333, 1.0, 0.1224], ["N", 0.6667, 0.1667, 0.1224], ["N", 0.8333, 0.5, 0.1224], ["N", 0.0, 0.8333, 0.1224], ["N", 1.0, 0.3333, 0.1224], ["Ga", 0.1667, 0.6667, 0.1634], ["Ga", 0.3333, 1.0, 0.1634], ["Ga", 0.1667, 0.1667, 0.1634], ["Ga", 0.3333, 0.5, 0.1634], ["Ga", 0.5, 0.8333, 0.1634], ["Ga", 0.5, 0.3333, 0.1634], ["Ga", 0.6667, 0.6667, 0.1634], ["Ga", 0.8333, 1.0, 0.1634], ["Ga", 0.6667, 0.1667, 0.1634], ["Ga", 0.8333, 0.5, 0.1634], ["Ga", 0.0, 0.8333, 0.1634], ["Ga", 1.0, 0.3333, 0.1634], ["N", 0.0, 0.5, 0.1768], ["N", 0.1667, 0.8333, 0.1768], ["N", 0.0, 0.0, 0.1768], ["N", 0.1667, 0.3333, 0.1768], ["N", 0.3333, 0.6667, 0.1768], ["N", 0.3333, 0.1667, 0.1768], ["N", 0.5, 0.5, 0.1768], ["N", 0.6667, 0.8333, 0.1768], ["N", 0.5, 0.0, 0.1768], ["N", 0.6667, 0.3333, 0.1768], ["N", 0.8333, 0.6667, 0.1768], ["N", 0.8333, 0.1667, 0.1768], ["Ga", 0.0, 0.5, 0.2179], ["Ga", 0.1667, 0.8333, 0.2179], ["Ga", 0.0, 0.0, 0.2179], ["Ga", 0.1667, 0.3333, 0.2179], ["Ga", 0.3333, 0.6667, 0.2179], ["Ga", 0.3333, 0.1667, 0.2179], ["Ga", 0.5, 0.5, 0.2179], ["Ga", 0.6667, 0.8333, 0.2179], ["Ga", 0.5, 0.0, 0.2179], ["Ga", 0.6667, 0.3333, 0.2179], ["Ga", 0.8333, 0.6667, 0.2179], ["Ga", 0.8333, 0.1667, 0.2179], ["N", 0.1667, 0.6667, 0.2313], ["N", 0.3333, 1.0, 0.2313], ["N", 0.1667, 0.1667, 0.2313], ["N", 0.3333, 0.5, 0.2313], ["N", 0.5, 0.8333, 0.2313], ["N", 0.5, 0.3333, 0.2313], ["N", 0.6667, 0.6667, 0.2313], ["N", 0.8333, 1.0, 0.2313], ["N", 0.6667, 0.1667, 0.2313], ["N", 0.8333, 0.5, 0.2313], ["N", 0.0, 0.8333, 0.2313], ["N", 1.0, 0.3333, 0.2313], ["H", 0.3333, 1.0, 0.2527], ["H", 0.1667, 0.1667, 0.2527], ["H", 0.3333, 0.5, 0.2527], ["H", 0.5, 0.8333, 0.2527], ["H", 0.6667, 0.6667, 0.2527], ["H", 0.6667, 0.1667, 0.2527], ["H", 0.8333, 0.5, 0.2527], ["H", 0.0, 0.8333, 0.2527], ["H", 1.0, 0.3333, 0.2527], ["N", 0.2861, 0.6673, 0.9603], ["O", 0.4721, 0.4415, 0.6935], ["Al", 0.9112, 0.69, 0.7459], ["Al", 0.3744, 0.4091, 0.6494], ["O", 0.2304, 0.1358, 0.7178], ["Al", 0.6274, 0.2048, 0.7038], ["Al", 0.6846, 0.7447, 0.7414], ["O", 0.7647, 0.6445, 0.7188], ["O", 0.6042, 0.7275, 0.8257], ["O", 0.5681, 0.0455, 0.7693], ["O", 0.799, 0.2201, 0.6276], ["Al", 0.9541, 0.3595, 0.9402], ["O", 0.8501, 0.204, 0.78], ["Al", 0.8052, 0.5847, 0.8629], ["N", 0.8358, 0.23, 0.8782], ["P", 0.8624, 0.9501, 0.6478], ["Al", 0.588, 0.9973, 0.9256], ["P", 0.639, 0.166, 0.6371], ["O", 0.2653, 0.3711, 0.9629], ["O", 0.2585, 0.7688, 0.7633], ["O", 0.1484, 0.6976, 0.918], ["O", 0.0857, 0.315, 0.6268], ["N", 0.2563, 0.8285, 0.865], ["N", 0.9608, 0.6336, 0.6753], ["O", 0.6805, 0.8635, 0.7158], ["O", 0.8875, 0.1888, 0.9592], ["P", 0.2428, 0.3815, 0.9311], ["O", 0.7232, 0.8402, 0.9621], ["P", 0.9409, 0.3561, 0.7903], ["O", 0.7108, 0.6397, 0.6702], ["Al", 0.1669, 0.001, 0.9454], ["Al", 0.893, 0.7466, 0.6896], ["Al", 0.9092, 0.4793, 0.6996], ["N", 0.4299, 0.3438, 0.7443], ["O", 0.9429, 0.3368, 0.6816], ["O", 0.9187, 0.894, 0.6714], ["O", 0.8491, 0.6553, 0.9641], ["O", 0.2638, 0.2386, 0.8599], ["Al", 0.4952, 0.7632, 0.7116], ["Al", 0.5283, 0.4731, 0.9049], ["N", 0.9436, 0.7488, 0.8794], ["O", 0.9976, 0.5104, 0.6313], ["O", 0.7327, 0.916, 0.7656], ["O", 0.5385, 0.9882, 0.9602], ["O", 0.6718, 0.5598, 0.928], ["O", 0.9104, 0.5223, 0.8441], ["O", 0.7341, 0.1346, 0.7178], ["Al", 0.0996, 0.6228, 0.7619], ["O", 0.9845, 0.5806, 0.7314], ["O", 0.5105, 0.0345, 0.8619], ["O", 0.4387, 0.7488, 0.677], ["O", 0.6214, 0.1461, 0.6685], ["O", 0.6899, 0.3426, 0.8723], ["Al", 0.5686, 0.1992, 0.85], ["O", 0.6993, 0.224, 0.8258], ["N", 0.3048, 0.0616, 0.7631], ["O", 0.4648, 0.2988, 0.9094], ["O", 0.0038, 0.9348, 0.8059], ["Al", 0.7636, 0.7235, 0.9439], ["P", 0.4084, 0.8833, 0.8721], ["O", 0.241, 0.2433, 0.6664], ["N", 0.1356, 0.961, 0.906], ["O", 0.2939, 0.5058, 0.6601], ["O", 0.8027, 0.6379, 0.624], ["O", 0.3078, 0.305, 0.6178], ["O", 0.8571, 0.849, 0.9185], ["N", 0.0239, 0.0187, 0.96], ["Al", 0.8612, 0.3389, 0.8461], ["O", 0.193, 0.2378, 0.9177], ["N", 0.5337, 0.539, 0.6301], ["O", 0.4637, 0.1452, 0.7208], ["O", 0.2585, 0.4057, 0.7179], ["P", 0.3406, 0.2742, 0.8318], ["Al", 0.0485, 0.0163, 0.7261], ["Al", 0.8812, 0.5739, 0.8088], ["P", 0.6085, 0.8541, 0.8393], ["O", 0.4595, 0.8738, 0.9021], ["O", 0.9851, 0.3488, 0.8206], ["Al", 0.6824, 0.1108, 0.7978], ["P", 0.0573, 0.6507, 0.6499], ["P", 0.3659, 0.179, 0.7388], ["O", 0.7463, 0.5879, 0.8256], ["O", 0.8053, 0.741, 0.7657], ["N", 0.494, 0.6163, 0.7333], ["N", 0.9796, 0.0314, 0.8806], ["Al", 0.1542, 0.0534, 0.787], ["O", 0.756, 0.0133, 0.9179], ["O", 0.106, 0.7711, 0.6301], ["O", 0.0683, 0.4526, 0.7723], ["O", 0.944, 0.4737, 0.9649], ["O", 0.4218, 0.4332, 0.8276], ["O", 0.006, 0.1338, 0.7068], ["O", 0.819, 0.0467, 0.6633], ["Al", 0.1689, 0.1358, 0.8883], ["O", 0.9872, 0.6744, 0.7798], ["O", 0.2356, 0.0432, 0.6189], ["Al", 0.6549, 0.987, 0.7422], ["P", 0.4144, 0.4552, 0.725], ["O", 0.7148, 0.9159, 0.8625], ["Al", 0.3864, 0.9387, 0.7565], ["O", 0.3805, 0.4903, 0.917], ["Al", 0.5091, 0.2255, 0.9366], ["O", 0.5491, 0.0234, 0.6237], ["O", 0.2421, 0.2073, 0.8072], ["Al", 0.1719, 0.1458, 0.6348], ["N", 0.7223, 0.3878, 0.7006], ["Al", 0.7948, 0.4895, 0.9458], ["Al", 0.1272, 0.7933, 0.8896], ["O", 0.3463, 0.1359, 0.9578], ["Al", 0.9663, 0.3406, 0.644], ["O", 0.6122, 0.2806, 0.6258], ["Al", 0.8292, 0.0602, 0.8833], ["O", 0.9991, 0.8424, 0.7205], ["O", 0.4733, 0.8912, 0.729], ["N", 0.6141, 0.1667, 0.9153], ["N", 0.1766, 0.8465, 0.9611], ["O", 0.6404, 0.9601, 0.8165], ["Al", 0.5858, 0.57, 0.8366], ["O", 0.6235, 0.5524, 0.8723], ["O", 0.3617, 0.7088, 0.6264], ["P", 0.687, 0.6556, 0.6383], ["N", 0.8498, 0.4123, 0.9167], ["P", 0.9671, 0.8917, 0.8943], ["P", 0.2103, 0.7371, 0.9473], ["P", 0.7454, 0.2803, 0.8981], ["Al", 0.8802, 0.9132, 0.7809], ["Al", 0.8657, 0.013, 0.946], ["O", 0.4602, 0.7956, 0.8522], ["O", 0.1903, 0.6561, 0.6654], ["O", 0.8426, 0.4184, 0.7903], ["Al", 0.8642, 0.1519, 0.6938], ["N", 0.9857, 0.033, 0.6267], ["O", 0.4467, 0.2231, 0.8325], ["O", 0.0298, 0.0457, 0.7605], ["N", 0.7214, 0.8191, 0.6319], ["P", 0.3279, 0.6554, 0.6561], ["Al", 0.6533, 0.499, 0.6964], ["O", 0.1218, 0.4107, 0.9272], ["O", 0.6423, 0.3447, 0.9619], ["Al", 0.1838, 0.2504, 0.6993]]}, "structure_after_r2scan": {"lattice_angstrom": [[9.567, 5.524, 0.0], [-9.567, 5.524, 0.0], [0.0, 0.0, 47.678]], "sites_fractional": [["Ga", 0.0043, 0.5076, 0.5869], ["Ga", 0.1712, 0.8622, 0.5947], ["Ga", 0.9929, 0.0005, 0.5878], ["Ga", 0.166, 0.3309, 0.5911], ["Ga", 0.3337, 0.6703, 0.5875], ["Ga", 0.3281, 0.1663, 0.5891], ["Ga", 0.4955, 0.4959, 0.5906], ["Ga", 0.6698, 0.8302, 0.5908], ["Ga", 0.5032, 0.9998, 0.5853], ["Ga", 0.6606, 0.3306, 0.5873], ["Ga", 0.8325, 0.6657, 0.5858], ["Ga", 0.8333, 0.1729, 0.5862], ["N", 0.1689, 0.6767, 0.5768], ["N", 0.3389, 0.0006, 0.5742], ["N", 0.1586, 0.165, 0.5739], ["N", 0.3307, 0.5007, 0.5765], ["N", 0.5054, 0.832, 0.5756], ["N", 0.4979, 0.3334, 0.575], ["N", 0.6638, 0.6653, 0.5747], ["N", 0.8254, 0.0011, 0.5755], ["N", 0.6681, 0.17, 0.5732], ["N", 0.8321, 0.4968, 0.5754], ["N", 0.9995, 0.8354, 0.5759], ["N", 0.0001, 0.339, 0.575], ["Ga", 0.1676, 0.6697, 0.5351], ["Ga", 0.3327, 0.9993, 0.5341], ["Ga", 0.1659, 0.167, 0.534], ["Ga", 0.3327, 0.4992, 0.535], ["Ga", 0.5015, 0.8329, 0.5342], ["Ga", 0.4989, 0.3332, 0.5342], ["Ga", 0.6652, 0.6664, 0.5341], ["Ga", 0.8319, 0.9994, 0.5341], ["Ga", 0.6668, 0.1673, 0.5329], ["Ga", 0.8331, 0.499, 0.5337], ["Ga", 0.002, 0.8345, 0.5346], ["Ga", 0.0011, 0.3344, 0.534], ["N", 0.0, 0.5, 0.5206], ["N", 0.1667, 0.8333, 0.5206], ["N", 0.0, 0.0, 0.5206], ["N", 0.1667, 0.3333, 0.5206], ["N", 0.3333, 0.6667, 0.5206], ["N", 0.3333, 0.1667, 0.5206], ["N", 0.5, 0.5, 0.5206], ["N", 0.6667, 0.8333, 0.5206], ["N", 0.5, 0.0, 0.5206], ["N", 0.6667, 0.3333, 0.5206], ["N", 0.8333, 0.6667, 0.5206], ["N", 0.8333, 0.1667, 0.5206], ["Ga", 0.0, 0.5, 0.4795], ["Ga", 0.1667, 0.8333, 0.4795], ["Ga", 0.0, 0.0, 0.4795], ["Ga", 0.1667, 0.3333, 0.4795], ["Ga", 0.3333, 0.6667, 0.4795], ["Ga", 0.3333, 0.1667, 0.4795], ["Ga", 0.5, 0.5, 0.4795], ["Ga", 0.6667, 0.8333, 0.4795], ["Ga", 0.5, 0.0, 0.4795], ["Ga", 0.6667, 0.3333, 0.4795], ["Ga", 0.8333, 0.6667, 0.4795], ["Ga", 0.8333, 0.1667, 0.4795], ["N", 0.1667, 0.6667, 0.4661], ["N", 0.3333, 1.0, 0.4661], ["N", 0.1667, 0.1667, 0.4661], ["N", 0.3333, 0.5, 0.4661], ["N", 0.5, 0.8333, 0.4661], ["N", 0.5, 0.3333, 0.4661], ["N", 0.6667, 0.6667, 0.4661], ["N", 0.8333, 1.0, 0.4661], ["N", 0.6667, 0.1667, 0.4661], ["N", 0.8333, 0.5, 0.4661], ["N", 0.0, 0.8333, 0.4661], ["N", 1.0, 0.3333, 0.4661], ["Ga", 0.1667, 0.6667, 0.4251], ["Ga", 0.3333, 1.0, 0.4251], ["Ga", 0.1667, 0.1667, 0.4251], ["Ga", 0.3333, 0.5, 0.4251], ["Ga", 0.5, 0.8333, 0.4251], ["Ga", 0.5, 0.3333, 0.4251], ["Ga", 0.6667, 0.6667, 0.4251], ["Ga", 0.8333, 1.0, 0.4251], ["Ga", 0.6667, 0.1667, 0.4251], ["Ga", 0.8333, 0.5, 0.4251], ["Ga", 0.0, 0.8333, 0.4251], ["Ga", 1.0, 0.3333, 0.4251], ["N", 0.0, 0.5, 0.4116], ["N", 0.1667, 0.8333, 0.4116], ["N", 0.0, 0.0, 0.4116], ["N", 0.1667, 0.3333, 0.4116], ["N", 0.3333, 0.6667, 0.4116], ["N", 0.3333, 0.1667, 0.4116], ["N", 0.5, 0.5, 0.4116], ["N", 0.6667, 0.8333, 0.4116], ["N", 0.5, 0.0, 0.4116], ["N", 0.6667, 0.3333, 0.4116], ["N", 0.8333, 0.6667, 0.4116], ["N", 0.8333, 0.1667, 0.4116], ["Ga", 0.0, 0.5, 0.3706], ["Ga", 0.1667, 0.8333, 0.3706], ["Ga", 0.0, 0.0, 0.3706], ["Ga", 0.1667, 0.3333, 0.3706], ["Ga", 0.3333, 0.6667, 0.3706], ["Ga", 0.3333, 0.1667, 0.3706], ["Ga", 0.5, 0.5, 0.3706], ["Ga", 0.6667, 0.8333, 0.3706], ["Ga", 0.5, 0.0, 0.3706], ["Ga", 0.6667, 0.3333, 0.3706], ["Ga", 0.8333, 0.6667, 0.3706], ["Ga", 0.8333, 0.1667, 0.3706], ["N", 0.1667, 0.6667, 0.3572], ["N", 0.3333, 1.0, 0.3572], ["N", 0.1667, 0.1667, 0.3572], ["N", 0.3333, 0.5, 0.3572], ["N", 0.5, 0.8333, 0.3572], ["N", 0.5, 0.3333, 0.3572], ["N", 0.6667, 0.6667, 0.3572], ["N", 0.8333, 1.0, 0.3572], ["N", 0.6667, 0.1667, 0.3572], ["N", 0.8333, 0.5, 0.3572], ["N", 0.0, 0.8333, 0.3572], ["N", 1.0, 0.3333, 0.3572], ["H", 0.3333, 1.0, 0.3358], ["H", 0.1667, 0.1667, 0.3358], ["H", 0.3333, 0.5, 0.3358], ["H", 0.5, 0.8333, 0.3358], ["H", 0.6667, 0.6667, 0.3358], ["H", 0.6667, 0.1667, 0.3358], ["H", 0.8333, 0.5, 0.3358], ["H", 0.0, 0.8333, 0.3358], ["H", 1.0, 0.3333, 0.3358], ["Ga", 0.9965, 0.4994, 0.0015], ["Ga", 0.1687, 0.8349, 0.0008], ["Ga", 0.0028, 0.0023, 0.9984], ["Ga", 0.1757, 0.3341, 0.9985], ["Ga", 0.3272, 0.6698, 0.9978], ["Ga", 0.3333, 0.1607, 0.9975], ["Ga", 0.4982, 0.499, 0.0065], ["Ga", 0.6691, 0.8342, 0.0002], ["Ga", 0.5043, 0.9963, 0.997], ["Ga", 0.664, 0.3314, 0.0004], ["Ga", 0.8409, 0.6671, 0.0026], ["Ga", 0.8405, 0.1718, 0.9983], ["N", 0.162, 0.6658, 0.0145], ["N", 0.3405, 0.001, 0.013], ["N", 0.1733, 0.1688, 0.0129], ["N", 0.3343, 0.5057, 0.0132], ["N", 0.5, 0.8292, 0.0126], ["N", 0.4952, 0.3295, 0.0132], ["N", 0.6686, 0.6657, 0.0135], ["N", 0.8347, 0.0031, 0.013], ["N", 0.6705, 0.1672, 0.012], ["N", 0.8282, 0.4958, 0.0153], ["N", 0.0028, 0.8365, 0.0144], ["N", 0.0086, 0.3354, 0.0124], ["Ga", 0.1661, 0.6669, 0.0547], ["Ga", 0.335, 0.0004, 0.0538], ["Ga", 0.1679, 0.1668, 0.0536], ["Ga", 0.3311, 0.5011, 0.0546], ["Ga", 0.4995, 0.833, 0.0536], ["Ga", 0.4987, 0.3305, 0.0548], ["Ga", 0.6682, 0.6683, 0.0552], ["Ga", 0.8344, 0.0013, 0.0538], ["Ga", 0.6672, 0.1657, 0.0534], ["Ga", 0.8327, 0.4992, 0.0553], ["Ga", 0.0014, 0.8349, 0.0547], ["Ga", 0.0012, 0.3331, 0.0538], ["N", 0.0, 0.5, 0.0679], ["N", 0.1667, 0.8333, 0.0679], ["N", 0.0, 0.0, 0.0679], ["N", 0.1667, 0.3333, 0.0679], ["N", 0.3333, 0.6667, 0.0679], ["N", 0.3333, 0.1667, 0.0679], ["N", 0.5, 0.5, 0.0679], ["N", 0.6667, 0.8333, 0.0679], ["N", 0.5, 0.0, 0.0679], ["N", 0.6667, 0.3333, 0.0679], ["N", 0.8333, 0.6667, 0.0679], ["N", 0.8333, 0.1667, 0.0679], ["Ga", 0.0, 0.5, 0.1089], ["Ga", 0.1667, 0.8333, 0.1089], ["Ga", 0.0, 0.0, 0.1089], ["Ga", 0.1667, 0.3333, 0.1089], ["Ga", 0.3333, 0.6667, 0.1089], ["Ga", 0.3333, 0.1667, 0.1089], ["Ga", 0.5, 0.5, 0.1089], ["Ga", 0.6667, 0.8333, 0.1089], ["Ga", 0.5, 0.0, 0.1089], ["Ga", 0.6667, 0.3333, 0.1089], ["Ga", 0.8333, 0.6667, 0.1089], ["Ga", 0.8333, 0.1667, 0.1089], ["N", 0.1667, 0.6667, 0.1224], ["N", 0.3333, 1.0, 0.1224], ["N", 0.1667, 0.1667, 0.1224], ["N", 0.3333, 0.5, 0.1224], ["N", 0.5, 0.8333, 0.1224], ["N", 0.5, 0.3333, 0.1224], ["N", 0.6667, 0.6667, 0.1224], ["N", 0.8333, 1.0, 0.1224], ["N", 0.6667, 0.1667, 0.1224], ["N", 0.8333, 0.5, 0.1224], ["N", 0.0, 0.8333, 0.1224], ["N", 1.0, 0.3333, 0.1224], ["Ga", 0.1667, 0.6667, 0.1634], ["Ga", 0.3333, 1.0, 0.1634], ["Ga", 0.1667, 0.1667, 0.1634], ["Ga", 0.3333, 0.5, 0.1634], ["Ga", 0.5, 0.8333, 0.1634], ["Ga", 0.5, 0.3333, 0.1634], ["Ga", 0.6667, 0.6667, 0.1634], ["Ga", 0.8333, 1.0, 0.1634], ["Ga", 0.6667, 0.1667, 0.1634], ["Ga", 0.8333, 0.5, 0.1634], ["Ga", 0.0, 0.8333, 0.1634], ["Ga", 1.0, 0.3333, 0.1634], ["N", 0.0, 0.5, 0.1768], ["N", 0.1667, 0.8333, 0.1768], ["N", 0.0, 0.0, 0.1768], ["N", 0.1667, 0.3333, 0.1768], ["N", 0.3333, 0.6667, 0.1768], ["N", 0.3333, 0.1667, 0.1768], ["N", 0.5, 0.5, 0.1768], ["N", 0.6667, 0.8333, 0.1768], ["N", 0.5, 0.0, 0.1768], ["N", 0.6667, 0.3333, 0.1768], ["N", 0.8333, 0.6667, 0.1768], ["N", 0.8333, 0.1667, 0.1768], ["Ga", 0.0, 0.5, 0.2179], ["Ga", 0.1667, 0.8333, 0.2179], ["Ga", 0.0, 0.0, 0.2179], ["Ga", 0.1667, 0.3333, 0.2179], ["Ga", 0.3333, 0.6667, 0.2179], ["Ga", 0.3333, 0.1667, 0.2179], ["Ga", 0.5, 0.5, 0.2179], ["Ga", 0.6667, 0.8333, 0.2179], ["Ga", 0.5, 0.0, 0.2179], ["Ga", 0.6667, 0.3333, 0.2179], ["Ga", 0.8333, 0.6667, 0.2179], ["Ga", 0.8333, 0.1667, 0.2179], ["N", 0.1667, 0.6667, 0.2313], ["N", 0.3333, 1.0, 0.2313], ["N", 0.1667, 0.1667, 0.2313], ["N", 0.3333, 0.5, 0.2313], ["N", 0.5, 0.8333, 0.2313], ["N", 0.5, 0.3333, 0.2313], ["N", 0.6667, 0.6667, 0.2313], ["N", 0.8333, 1.0, 0.2313], ["N", 0.6667, 0.1667, 0.2313], ["N", 0.8333, 0.5, 0.2313], ["N", 0.0, 0.8333, 0.2313], ["N", 1.0, 0.3333, 0.2313], ["H", 0.3333, 1.0, 0.2527], ["H", 0.1667, 0.1667, 0.2527], ["H", 0.3333, 0.5, 0.2527], ["H", 0.5, 0.8333, 0.2527], ["H", 0.6667, 0.6667, 0.2527], ["H", 0.6667, 0.1667, 0.2527], ["H", 0.8333, 0.5, 0.2527], ["H", 0.0, 0.8333, 0.2527], ["H", 1.0, 0.3333, 0.2527], ["N", 0.2763, 0.66, 0.9602], ["O", 0.472, 0.4294, 0.6926], ["Al", 0.911, 0.6766, 0.7461], ["Al", 0.3762, 0.4001, 0.6505], ["O", 0.2287, 0.1215, 0.7178], ["Al", 0.6275, 0.1931, 0.7042], ["Al", 0.6854, 0.7325, 0.7418], ["O", 0.7655, 0.6319, 0.7188], ["O", 0.5922, 0.7148, 0.8271], ["O", 0.5661, 0.0332, 0.7694], ["O", 0.7995, 0.2128, 0.6279], ["Al", 0.943, 0.3522, 0.9402], ["O", 0.8458, 0.1911, 0.7812], ["Al", 0.7927, 0.569, 0.8633], ["N", 0.825, 0.2209, 0.8789], ["P", 0.8622, 0.9396, 0.6483], ["Al", 0.5752, 0.9904, 0.9255], ["P", 0.6399, 0.16, 0.6373], ["O", 0.2554, 0.3633, 0.9622], ["O", 0.2559, 0.7551, 0.764], ["O", 0.1373, 0.6897, 0.9181], ["O", 0.0824, 0.299, 0.6266], ["N", 0.2416, 0.8188, 0.8647], ["N", 0.9614, 0.622, 0.6754], ["O", 0.6818, 0.8512, 0.7161], ["O", 0.8776, 0.1822, 0.9591], ["P", 0.2304, 0.3728, 0.9304], ["O", 0.7129, 0.8332, 0.9623], ["P", 0.9354, 0.3434, 0.7915], ["O", 0.7119, 0.629, 0.6703], ["Al", 0.1562, 0.9939, 0.9451], ["Al", 0.8935, 0.7351, 0.6898], ["Al", 0.9097, 0.4677, 0.7001], ["N", 0.4298, 0.3296, 0.7434], ["O", 0.9436, 0.3245, 0.6819], ["O", 0.918, 0.8823, 0.6716], ["O", 0.8392, 0.6486, 0.964], ["O", 0.2519, 0.2225, 0.8592], ["Al", 0.4968, 0.7501, 0.7119], ["Al", 0.5164, 0.4655, 0.9051], ["N", 0.9286, 0.7358, 0.8801], ["O", 0.004, 0.5019, 0.6315], ["O", 0.7312, 0.9019, 0.7661], ["O", 0.5243, 0.9821, 0.9601], ["O", 0.658, 0.5521, 0.9286], ["O", 0.903, 0.5125, 0.8443], ["O", 0.7325, 0.1208, 0.7181], ["Al", 0.0973, 0.6087, 0.7629], ["O", 0.9854, 0.5682, 0.7317], ["O", 0.4966, 0.0248, 0.8614], ["O", 0.4415, 0.7358, 0.6771], ["O", 0.6216, 0.1375, 0.6686], ["O", 0.6821, 0.3362, 0.8723], ["Al", 0.5617, 0.1913, 0.8501], ["O", 0.6927, 0.2123, 0.8263], ["N", 0.3037, 0.0481, 0.763], ["O", 0.454, 0.292, 0.9099], ["O", 0.0034, 0.9192, 0.806], ["Al", 0.752, 0.7161, 0.944], ["P", 0.3943, 0.8748, 0.8718], ["O", 0.2385, 0.2334, 0.6666], ["N", 0.122, 0.9513, 0.9059], ["O", 0.2906, 0.4951, 0.6592], ["O", 0.8025, 0.6302, 0.624], ["O", 0.3107, 0.2986, 0.6184], ["O", 0.8455, 0.8412, 0.9187], ["N", 0.0131, 0.0108, 0.9599], ["Al", 0.8543, 0.3297, 0.8467], ["O", 0.1795, 0.2296, 0.9168], ["N", 0.5336, 0.5307, 0.6305], ["O", 0.4617, 0.1302, 0.7203], ["O", 0.2592, 0.3935, 0.7176], ["P", 0.332, 0.2629, 0.8315], ["Al", 0.0476, 0.0018, 0.7263], ["Al", 0.8729, 0.561, 0.8091], ["P", 0.5944, 0.8414, 0.84], ["O", 0.4458, 0.8669, 0.9019], ["O", 0.9789, 0.3368, 0.8218], ["Al", 0.6769, 0.099, 0.7985], ["P", 0.0595, 0.6418, 0.6503], ["P", 0.3647, 0.164, 0.7386], ["O", 0.7341, 0.5717, 0.8256], ["O", 0.8058, 0.7285, 0.7658], ["N", 0.4961, 0.6024, 0.7329], ["N", 0.9646, 0.0196, 0.8805], ["Al", 0.1531, 0.0384, 0.7872], ["O", 0.7424, 0.0043, 0.9183], ["O", 0.106, 0.7614, 0.6303], ["O", 0.0635, 0.4382, 0.7735], ["O", 0.9343, 0.4666, 0.9651], ["O", 0.4089, 0.4223, 0.8278], ["O", 0.0047, 0.1201, 0.7073], ["O", 0.8199, 0.0368, 0.6637], ["Al", 0.1541, 0.1245, 0.8878], ["O", 0.9831, 0.6592, 0.7802], ["O", 0.2324, 0.0363, 0.6188], ["Al", 0.6531, 0.9731, 0.7429], ["P", 0.4148, 0.4418, 0.7246], ["O", 0.6971, 0.9038, 0.8638], ["Al", 0.3847, 0.9237, 0.757], ["O", 0.367, 0.4822, 0.9162], ["Al", 0.499, 0.2185, 0.9367], ["O", 0.5484, 0.0189, 0.6235], ["O", 0.2369, 0.195, 0.8065], ["Al", 0.1695, 0.1409, 0.6348], ["N", 0.7229, 0.3763, 0.7013], ["Al", 0.7849, 0.483, 0.9458], ["Al", 0.1143, 0.7843, 0.8896], ["O", 0.3362, 0.1292, 0.9578], ["Al", 0.9677, 0.3298, 0.6444], ["O", 0.6148, 0.2761, 0.6262], ["Al", 0.8154, 0.0496, 0.8837], ["O", 0.0003, 0.8288, 0.7207], ["O", 0.472, 0.8745, 0.7297], ["N", 0.6029, 0.1602, 0.9151], ["N", 0.1687, 0.8408, 0.961], ["O", 0.6292, 0.9463, 0.8168], ["Al", 0.5748, 0.5566, 0.8368], ["O", 0.6117, 0.5402, 0.8725], ["O", 0.3647, 0.7022, 0.6265], ["P", 0.6872, 0.6467, 0.6387], ["N", 0.8387, 0.405, 0.9169], ["P", 0.9535, 0.8805, 0.8943], ["P", 0.2008, 0.7301, 0.9472], ["P", 0.7354, 0.273, 0.8982], ["Al", 0.8797, 0.8998, 0.7812], ["Al", 0.8545, 0.0047, 0.9459], ["O", 0.4448, 0.785, 0.8521], ["O", 0.1946, 0.6513, 0.6656], ["O", 0.8364, 0.4049, 0.7909], ["Al", 0.8637, 0.1391, 0.6944], ["N", 0.9842, 0.0216, 0.6269], ["O", 0.4423, 0.2177, 0.8323], ["O", 0.0284, 0.0308, 0.7606], ["N", 0.7213, 0.8099, 0.6324], ["P", 0.3297, 0.6467, 0.656], ["Al", 0.6536, 0.487, 0.6965], ["O", 0.1097, 0.4028, 0.927], ["O", 0.6333, 0.3383, 0.962], ["Al", 0.1818, 0.2365, 0.6998]]}, "definitions": "The barrier for holes is the channel's valence edge less the insulator's, and that for electrons is the insulator's conduction edge less the channel's. By our own rule, the glass's valence edge passes over one filled level for every 20 anions, which in oxides usually puts it 0.2 to 0.7 eV under the highest, and with nitrogen can put it further. Its conduction edge passes over up to as many empty levels that are spread over fewer than ten atoms.", "run_times": ["r²SCAN and HSE06 on the channel's crystal (4 atoms): 11 s on 16 vCPUs (Intel Xeon).", "melt, quench and vibrations of the glass with PET-MAD, 6 runs (124 atoms): 2,501 to 3,878 s each on 4 vCPUs (AMD EPYC).", "r²SCAN relaxation of the glass in the DFT code, with no result: 490 s on 16 vCPUs (AMD EPYC).", "r²SCAN relaxation of the glass in the DFT code, 5 runs (124 atoms): 137 to 639 s each on 16 vCPUs (AMD EPYC, Intel Xeon).", "levels of the glass in the DFT code, once with HSE06 and twice with dielectric-dependent PBE0, 5 runs (124 atoms): 275 to 409 s each on 16 vCPUs (AMD EPYC, Intel Xeon).", "melt and quench of the insulator on the channel with PET-MAD, 10 runs (308 atoms): 1,383 to 1,779 s each on 16 vCPUs (AMD EPYC, Intel Xeon).", "r²SCAN relaxation of the stack in the DFT code, 10 runs (398 atoms): 393 to 882 s each on 16 vCPUs (AMD EPYC, Intel Xeon)."]}